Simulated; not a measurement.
{"formula": "YRuSi2", "space_group": "P2_1/m", "property": "Bader charges", "method": {"name": "r²SCAN, with Bader's analysis of the density", "program": "our DFT code", "known_error": "In our tests on over 100 crystals, our DFT code's and VASP's mean charges of an element differed by 0.01 e in the median, and by about 0.3 e at most, in perchlorates, where our DFT code's match a calculation with all the electrons."}, "notes": ["Sites are numbered by element in the order of the structure's list, and are given only where an element's atoms differ by 0.05 e or more.", "A Bader charge is not an oxidation state: in a salt it's usually smaller, and in an alloy it also counts how the atoms share the space.", "Our own script averages the atoms' charges, and gives any maximum of the density on a bond between two like atoms of a non-metal or metalloid to those atoms.", "Electrons between the atoms, as in an electride, count as an atom's unless the density has a maximum there."], "structure": {"cell": {"a": 4.412, "b": 4.004, "c": 8.159, "beta": 101.67}, "sites": [["Y", "2e", 0.0834, 0.25, 0.2017], ["Ru", "2e", 0.3832, 0.25, 0.6148], ["Si", "2e", 0.4663, 0.25, 0.909], ["Si", "2e", 0.8354, 0.25, 0.5093]], "relaxed_in": "r²SCAN", "starting_structure": "a calculated one, made by putting other elements into a structure from the Materials Project or the Crystallography Open Database and relaxing it with the learned potential PET-OMat"}, "values": {"mean_charges_e": {"Y": 1.69, "Ru": -1.46, "Si": -0.12}, "charges_of_unlike_sites_e": {"Si1": -0.73, "Si2": 0.5}, "mean_basin_volumes_Å3": {"Y": 15.6, "Ru": 20.8, "Si": 17.1}}, "ground_state": {"method": "r²SCAN", "program": "our DFT code", "energy_above_hull_meV_per_atom": 0, "magnetic_order": "none"}, "run_times": {"this_property": ["Our DFT code, r²SCAN single point with Bader charges (8 atoms, 600 k-points): 11 s on 16 vCPUs (AMD EPYC)."]}}